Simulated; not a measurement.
{"formula": "La3NTe3", "space_group": "C2/m", "property": "Bader charges", "method": {"name": "r²SCAN+rVV10, with Bader's analysis of the density", "program": "our DFT code", "known_error": "In our tests on over 100 crystals, our DFT code's and VASP's mean charges of an element differed by 0.01 e in the median, and by about 0.3 e at most, in perchlorates, where our DFT code's match a calculation with all the electrons."}, "notes": ["Sites are numbered by element in the order of the structure's list, and are given only where an element's atoms differ by 0.05 e or more.", "A Bader charge is not an oxidation state: in a salt it's usually smaller, and in an alloy it also counts how the atoms share the space.", "Our own script averages the atoms' charges, and gives any maximum of the density on a bond between two like atoms of a non-metal or metalloid to those atoms.", "The values leave out spin–orbit coupling.", "The remaining notes are on the crystal's structure and ground state.", "The gap in r²SCAN+rVV10 is typically 20 to 30% too narrow, by our tests."], "structure": {"cell": {"a": 8.797, "b": 13.007, "c": 7.905, "beta": 102.78}, "sites": [["La", "4i", 0.1031, 0, 0.3371], ["La", "8j", 0.2049, 0.3555, 0.2197], ["N", "4i", 0.1691, 0, 0.6508], ["Te", "4g", 0, 0.1633, 0], ["Te", "4h", 0, 0.2525, 0.5], ["Te", "4i", 0.3895, 0, 0.1541]], "relaxed_in": "r²SCAN+rVV10", "starting_structure": "a calculated one from the Alexandria database"}, "values": {"mean_charges_e": {"La": 1.79, "N": -1.7, "Te": -1.22}, "charges_of_unlike_sites_e": {"La1": 1.82, "La2": 1.77, "Te1": -1.26, "Te2": -1.24, "Te3": -1.16}, "mean_basin_volumes_Å3": {"La": 23.2, "N": 16.9, "Te": 44.7}}, "ground_state": {"method": "r²SCAN+rVV10", "program": "our DFT code", "energy_above_hull_meV_per_atom": 32, "magnetic_order": "none"}, "run_times": {"this_property": ["Our DFT code, r²SCAN+rVV10 single point with Bader charges (14 atoms, 84 k-points): 22 s on 16 vCPUs (AMD EPYC)."]}}